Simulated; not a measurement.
{"property": "XPS core-level shifts at a defect", "host": "Hf₀.₅Zr₀.₅O₂ in hafnia's polar orthorhombic form, with Hf and Zr in alternate (001) planes", "formula": "HfZrO4", "space_group": "Pc", "defect": "Al on a site of Zr next to La on a site of Hf", "symbol": "Al_Zr–La_Hf(-2)", "charge": -2, "series": ["Core-level shifts of Al in Hf₀.₅Zr₀.₅O₂ in hafnia's polar orthorhombic form, with Hf and Zr in alternate (001) planes", "Core-level shifts of the host's atoms around a guest on a site of Zr next to La on a site of Hf in Hf₀.₅Zr₀.₅O₂ in hafnia's polar orthorhombic form, with Hf and Zr in alternate (001) planes"], "method": "Every value is calculated by DFT, and not measured, in the plane-wave PAW program VASP 6.6.1. The cell has 144 sites, on a lattice from r²SCAN in our DFT code, with one mean-value k-point, a cutoff of 410 eV and the PAW files Al_GW, Hf_sv_GW, La, O and Zr_sv. The start is the lowest state of this charge in an earlier search of many sites, shapes and spins, in r²SCAN and HSE06. Its relaxation is in the meta-GGA r²SCAN, as a closed shell. That state's bonds, charges and core levels are used to choose at most three atoms, within 5.5 Å of the defect. On that structure, r²SCAN, the screened hybrid HSE06 and the GGA PBEsol give each one's binding energy as the difference of two total energies (ΔSCF), without and with a whole core hole. Its electron leaves the cell, the valence electrons relax, and the atoms and the other core electrons are held. The hole has no spin, and there is no spin–orbit coupling. Such an energy holds a constant of the PAW file, so only its shift is given, from a reference in the same supercell. Our own code aligns each cell with the perfect one by its far atoms' core levels, and takes out the potential of a charged defect's images, as Kumagai and Oba's point charges (Phys. Rev. B 89, 195205) in the crystal's calculated static permittivity. Bader charges are from critic2, with the smooth valence density summed in the whole density's basins, so they can differ from all-electron ones. The warm-ups start from neutral atoms' density, which in a charged cell draws a harmless warning from VASP's mixer (BRMIX).", "definitions": "A positive shift is to a higher binding energy. It's that between two peaks of one sample, with one Fermi level, in the limit of few defects. A defect that moves the Fermi level also moves all the peaks together, which isn't counted. A charged defect's own potential is counted, with no screening by free carriers or by a nearby defect of the other sign. The initial-state part is from the Kohn–Sham core level in the ground state, and the screening part is the rest, which is negative where the electrons screen the hole better than at the reference. The final state is the one that an SCF with a closed shell reached, and there are no satellites, widths or intensities. Few atoms lie beside a dilute defect, so a shift doesn't show that its peak could be seen. A small v is a vacancy.", "lab_check": "This method missed its lab check, whose mark was a mean miss of 25%. On 36 shifts of a host's atom with one or two known bonds changed, r²SCAN's mean miss was 0.63 eV, or 56% of the measured shifts' mean size (59% in HSE06 and 52% in PBEsol). Of the 34 that were measured at 0.3 eV or more, it gave 33 the right sign and 1 almost no shift, but it gave the smaller shift of Si–H in silicon the wrong sign. All are lines of O, C, Si, Ge or As, so no metal's line was checked, and none was measured at a lone defect in a bulk crystal. They are of the same bond at a surface, at an interface or in a film, where its strain, screening and charge differ. Our shift was too large in 13 of the 14 where our defect was charged (mostly O–H), and too small in 15 of the 22 where it was neutral. On 6 shifts between two forms of a guest, mostly in heavily doped or implanted samples, r²SCAN's mean miss was 2.55 eV (89%), with every sign right. Most of that miss is from two shifts in SiO₂ between forms of opposite charge, which it made about 2.5 times too large.", "known_error": "In our tests in r²SCAN, a cell about twice as large moved 35 shifts at 16 charged defects by a mean 0.02 eV (1.5% of their mean size) and at most 0.08, and 12 shifts at 6 neutral ones by a mean 0.04 eV (6%) and at most 0.15, at a deep defect in silicon. A cutoff of 600 eV with harder PAW files for the light elements moved 20 shifts by a mean 0.01 eV (0.7%). Like atoms' core levels in the perfect cells differ by up to 0.04 eV, and mostly by under 0.01, so a shift of under 0.1 eV means little. Searching 61 defects again, with three times the random moves, found a lower state at 7 of their 183 stable charges (4%).", "notes": ["La's own line isn't given, as charge that falls into its 4f shell splits that line.", "In our tests on a few gas molecules, the frozen core of this PAW file for Al put two Al 2p shifts a mean 0.15 eV (12%) off all-electron ΔSCF's in PySCF.", "In our tests on a few gas molecules, this PAW file for Hf, with its frozen core, made Hf 4f shifts from the HfO₂ molecule's line about 0.3 eV (19%) larger than all-electron ΔSCF's in PySCF."], "lines": [{"line": "Al 2p", "atom": "Al1", "which": "the defect's own Al", "neighbours_in_r²SCAN": "5 O at 1.81 to 2.01 Å", "Bader_charge_in_r²SCAN_e": 2.5, "against": "the line of Al_Hf(-1) in the same crystal", "shift_eV": {"r²SCAN": -0.24, "HSE06": -0.23, "PBEsol": -0.22}, "agreement_between_methods": "The three methods agree on the sign. They span 0.02 eV, or 9% of their mean size.", "parts_in_r²SCAN_eV": {"initial_state": -0.26, "screening": 0.02}, "alignment_and_images_included_in_r²SCAN_eV": -0.06, "reference_sites_in_r²SCAN": [{"neighbours": "6 O at 1.89 to 2.12 Å", "Bader_charge_e": 2.52}]}, {"line": "O 1s", "atom": "O3", "which": "the O whose bonds the defect changes most, or one of several such, which is on or near a site of its own, 1.8 Å from the nearest part of the defect", "neighbours_in_r²SCAN": "1 Al at 1.81 Å, 1 Zr at 2.06 Å and 1 La at 2.41 Å", "Bader_charge_in_r²SCAN_e": -1.44, "against": "the line of O on the same kind of site in the perfect crystal", "shift_eV": {"r²SCAN": -0.66, "HSE06": -0.7, "PBEsol": -0.64}, "shift_from_the_mean_line_of_all_its_sites_eV": {"r²SCAN": -0.88, "HSE06": -0.94, "PBEsol": -0.86}, "agreement_between_methods": "The three methods agree on the sign. They span 0.06 eV, or 9% of their mean size.", "parts_in_r²SCAN_eV": {"initial_state": -0.81, "screening": 0.15}, "alignment_and_images_included_in_r²SCAN_eV": -0.28, "reference_sites_in_r²SCAN": [{"share": 0.25, "neighbours": "2 Hf at 2.12 to 2.24 Å and 2 Zr at 2.15 to 2.26 Å", "Bader_charge_e": -1.34, "shift_from_the_mean_eV": 0.21}, {"share": 0.25, "neighbours": "2 Hf at 2.13 to 2.25 Å and 2 Zr at 2.13 to 2.26 Å", "Bader_charge_e": -1.34, "shift_from_the_mean_eV": 0.23}, {"share": 0.25, "neighbours": "2 Hf at 2.04 to 2.13 Å and 1 Zr at 2.17 Å", "Bader_charge_e": -1.32, "shift_from_the_mean_eV": -0.22}, {"is_this_atom's": true, "share": 0.25, "neighbours": "2 Zr at 2.04 to 2.16 Å and 1 Hf at 2.13 Å", "Bader_charge_e": -1.32, "shift_from_the_mean_eV": -0.22}]}, {"line": "Hf 4f", "atom": "Hf18", "which": "of the Hf at and around the defect, the one with the largest initial-state shift, which is on or near a site of its own, 3.8 Å from the nearest part of the defect", "neighbours_in_r²SCAN": "7 O at 1.99 to 2.31 Å", "Bader_charge_in_r²SCAN_e": 2.62, "against": "the line of Hf in the perfect crystal", "shift_eV": {"r²SCAN": -0.55, "HSE06": -0.57, "PBEsol": -0.53}, "agreement_between_methods": "The three methods agree on the sign. They span 0.04 eV, or 7% of their mean size.", "parts_in_r²SCAN_eV": {"initial_state": -0.54, "screening": -0.01}, "alignment_and_images_included_in_r²SCAN_eV": -0.26, "reference_sites_in_r²SCAN": [{"neighbours": "7 O at 2.04 to 2.25 Å", "Bader_charge_e": 2.66}]}], "structure_in_r²SCAN": {"shape": "One Al lies 0.48 Å from a 7-fold site of Zr, with 5 O at 1.81 to 2.01 Å. One La lies on a 7-fold site of Hf, with 8 O at 2.21 to 2.94 Å. Those two atoms are 3.64 Å apart.", "largest_force_eV_per_Å": 0.03, "triplet_above_the_closed_shell_at_this_structure_and_k_point_eV": 4.58, "nearest_and_most_shifted_atoms": {"columns": "atom, x, y and z (Å from the defect's middle), Bader charge (e), and initial-state shift (eV; Al 2p, Hf 4f, O 1s and Zr 3d) from its own site in the perfect crystal, or for one of the defect's own atoms from its reference", "rows": ["Al1 -0.179 1.146 1.406 +2.50 -0.26", "La2 0.179 -1.145 -1.406 +2.14 –", "O3 0.851 -0.170 0.698 -1.44 -0.81", "O4 -0.638 0.329 2.971 -1.43 -0.35", "O5 1.236 2.231 2.176 -1.43 -0.38", "O6 -1.288 2.583 2.202 -1.42 -0.24", "O7 -1.667 0.377 0.298 -1.43 -0.21", "O8 -0.765 0.548 -2.467 -1.31 -0.54", "O9 -1.235 -2.450 -0.143 -1.33 -0.42", "O10 2.128 -0.209 -2.372 -1.32 -0.51", "O11 1.587 -2.713 -0.150 -1.34 -0.43", "O12 1.418 -2.777 -2.828 -1.35 -0.55", "O13 -1.422 -2.438 -2.835 -1.33 -0.36", "O14 -1.194 2.846 -0.348 -1.34 -0.78", "O15 1.636 2.480 -0.422 -1.30 -0.71", "Hf16 -2.403 1.376 3.561 +2.64 -0.27", "Zr17 -0.077 1.413 -4.164 +2.65 -0.49", "Hf18 2.954 1.417 -1.572 +2.62 -0.54"]}, "references": {"Al_Hf(-1)": "One Al lies on a 7-fold site of Hf, with 6 O at 1.89 to 2.12 Å."}, "primitive_cell_Å": ["0.0000 5.0511 0.0000", "-0.0077 0.0000 5.0781", "5.2654 0.0000 -0.0080"], "supercell_matrix": [[-2, 1, -1], [1, -2, -1], [-1, -2, 1]], "nearest_image_Å": 12.5}, "run_times": ["r²SCAN relaxation in VASP, with core levels and a triplet's single point, 2 runs (144 atoms): 928 to 996 s each on 16 vCPUs (AMD EPYC).", "r²SCAN relaxation of the perfect cell in VASP, with core levels (144 atoms): 748 s on 16 vCPUs (AMD EPYC).", "r²SCAN single point in VASP, and its Bader charges in critic2, 3 runs (144 atoms): 243 to 284 s each on 16 vCPUs (AMD EPYC, Intel Xeon).", "r²SCAN single points without a core hole and with each, in VASP, from a semilocal warm-up, 4 runs (144 atoms): 366 to 1,299 s each on 16 vCPUs (AMD EPYC).", "HSE06 single point without a core hole, in VASP, from a semilocal warm-up, 3 runs (144 atoms): 1,276 to 1,790 s each on 16 vCPUs (AMD EPYC, Intel Xeon).", "HSE06 single point with a core hole, in VASP, from a semilocal warm-up, 9 runs (144 atoms): 953 to 2,196 s each on 16 vCPUs (AMD EPYC, Intel Xeon).", "PBEsol single points without a core hole and with each, in VASP, from a semilocal warm-up, 4 runs (144 atoms): 208 to 933 s each on 16 vCPUs (AMD EPYC).", "PBEsol single point without a core hole, in VASP, from a semilocal warm-up (144 atoms): 122 s on 16 vCPUs (AMD EPYC)."]}